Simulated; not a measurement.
{"material": "BiTeBr on phosphorene", "family": "stacked monolayers of unlike semiconductors", "design": {"first": "phosphorene", "second": "BiTeBr"}, "what": "The band offsets of one monolayer on another. The barrier for an electron is the second sheet's conduction edge less the first's, and for a hole the first's valence edge less the second's. Where a sheet's two faces are of different elements, the one named last faces the other sheet. A polar sheet's free structure may be given either way up. No sheet's stability was tested. Structures are Cartesian, in Å.", "method": "The programs are VASP 6.6.1 (our patched build r9) and our DFT code, both without spin polarisation. Each free sheet is relaxed in r²SCAN+rVV10 in VASP, within its structure type, after a rough relaxation in PBEsol. Its band edges against the vacuum are from HSE06 in VASP, plus a shift by spin–orbit coupling. Its r²SCAN edges, which are given for comparison, are also VASP's, without the coupling. For phosphorene, the spin–orbit shift is from r²SCAN in VASP. For BiTeBr, the spin–orbit shift is the difference between HSE06's bands with and without the coupling, in our DFT code. That sheet's bands are then interpolated onto a finer k-mesh, with the help of r²SCAN's bands with the coupling, also from our DFT code. The rise in the vacuum level across BiTeBr is from HSE06 in VASP, plus what the coupling adds to it in our DFT code's HSE06. A slightly strained common cell gives the spacing, the binding and the dipole that joining makes, which is added to the offsets. The stack is relaxed in r²SCAN+rVV10 in VASP, with no dipole correction. Its binding and dipole are from single points in r²SCAN+rVV10 in our DFT code, with a dipole correction and without spin–orbit coupling. The common cell stands for a twisted or incommensurate stack, on which the spacing and binding depend. The sheets' mixing of states and screening of each other are left out, as are excitons, and an alloy is one ordered cell. The check against measurements used only VASP, with spin–orbit shifts from r²SCAN, so the steps in our DFT code are untested against measurement.", "check_against_measurements": {"summary": "No barrier for electrons was scored against a measurement in this family. Five between dichalcogenides of Mo, W or Pt were missed by 0.07 eV on average (Baranowski 2017, Li 2021, Catanzaro 2023, Zhao 2024, Zhang 2025). The one that was found for another sheet, from MoS₂ into BN, is converted from two measurements for holes that disagree (Xing 2020, Huberich 2026), and the calculation is 1.3 eV under their mean. The barrier for holes failed its check, mostly through doubtful measurements that it missed by up to 2.8 eV, as from WSe₂ into SnS₂ (Zribi 2019). It was 0.4 to 0.5 eV too small into BN from three dichalcogenides (Ulstrup 2019, Sushko 2020, Magorrian 2022), and 0.4 too large from MoSe₂ into PbI₂ (Xiao 2020). From WS₂ into GaS it is 0.97 eV, against 0.58 for stoichiometric GaS and 0.92 for a sulphur-poor film (Lu 2021). The least change below is a guess from those misses. No binding energy was checked.", "properties": {"barrier for electrons": {"bar": "unchecked", "least_change_taken_as_resolved": "0.6 eV"}}, "failed": {"barrier for holes": "an error in a change of 1.12 eV, against a bar of 0.35 and 1.07 for predicting no change, mostly through three doubtful measurements among nine"}}, "caution": "Some of these results are doubtful; see the notes after them.", "first": {"name": "phosphorene", "formula": "P", "structure_type": "puckered, like black phosphorus", "edges_against_the_facing_vacuum_eV": {"r2SCAN": {"valence": -5.189, "conduction": -4.121}, "HSE06": {"valence": -5.442, "conduction": -3.887}, "HSE06_with_spin_orbit_shift": {"valence": -5.441, "conduction": -3.887}}, "edges_in_this_cell's_zone": ["0.09 Å⁻¹ from Γ", "Γ"], "gap_eV": 1.554, "least_direct_gap_eV": 1.555, "vacuum_rise_from_far_to_facing_side_eV": 0.0, "before_relaxing": {"symbols": ["P", "P", "P", "P"], "cell": [[3.2956, 0.0, 0.0], [0.0, 4.5368, 0.0], [0.0, 0.0, 16.0972]], "positions": [[0.0, 0.362944, 9.0972], [1.6478, 1.905456, 9.0972], [1.6478, 2.631344, 7.0], [0.0, -0.362944, 7.0]]}, "relaxed": {"symbols": ["P", "P", "P", "P"], "cell": [[3.280529, 0.0, 0.0], [0.0, 4.582374, 0.0], [0.0, 0.0, 16.082284]], "positions": [[0.0, 0.414175, 9.082284], [1.640265, 1.877012, 9.082284], [1.640265, 2.705361, 7.0], [0.0, 4.168199, 7.0]]}}, "second": {"name": "BiTeBr", "formula": "BiTeBr", "structure_type": "octahedra, like CdI₂", "edges_against_the_facing_vacuum_eV": {"r2SCAN": {"valence": -6.791, "conduction": -4.794}, "HSE06": {"valence": -7.059, "conduction": -4.787}, "HSE06_with_spin_orbit_shift": {"valence": -6.918, "conduction": -5.692}}, "edges_in_this_cell's_zone": ["0.24 Å⁻¹ from Γ", "Γ"], "gap_eV": 1.226, "least_direct_gap_eV": 1.325, "vacuum_rise_from_far_to_facing_side_eV": 1.069, "before_relaxing": {"symbols": ["Br", "Bi", "Te"], "cell": [[4.0326, 0.0, 0.0], [-2.0163, 3.492334, 0.0], [0.0, 0.0, 17.483081]], "positions": [[0.0, 2.328223, 7.0], [0.0, 0.0, 8.591157], [2.0163, 1.164111, 10.483081]]}, "relaxed": {"symbols": ["Br", "Bi", "Te"], "cell": [[4.280194, 0.0, 0.0], [-2.140097, 3.706757, 0.0], [0.0, 0.0, 17.579722]], "positions": [[-0.0, 2.471171, 7.0], [-0.0, 0.0, 8.828595], [2.140097, 1.235586, 10.579722]]}}, "alignment": "type III, with the conduction edge of BiTeBr 0.26 eV below the valence edge of phosphorene", "barriers_from_first_into_second_eV": {"electron": -1.814, "hole": 1.486}, "stack": {"principal_strains": [[0.0024, -0.0076], [0.0077, -0.0023]], "spacing_A": 3.431, "rigid_binding_meV_per_A2": 12.53, "rise_of_second_sheet_by_the_dipole_eV": -0.009, "before_relaxing": {"symbols": ["P", "P", "P", "P", "P", "P", "P", "P", "P", "P", "P", "P", "P", "P", "P", "P", "P", "P", "P", "P", "P", "P", "P", "P", "P", "P", "P", "P", "P", "P", "P", "P", "P", "P", "P", "P", "P", "P", "P", "P", "P", "P", "P", "P", "P", "P", "P", "P", "P", "P", "P", "P", "P", "P", "P", "P", "P", "P", "P", "P", "P", "P", "P", "P", "Br", "Bi", "Te", "Br", "Bi", "Te", "Br", "Bi", "Te", "Br", "Bi", "Te", "Br", "Bi", "Te", "Br", "Bi", "Te", "Br", "Bi", "Te", "Br", "Bi", "Te", "Br", "Bi", "Te", "Br", "Bi", "Te", "Br", "Bi", "Te", "Br", "Bi", "Te", "Br", "Bi", "Te", "Br", "Bi", "Te", "Br", "Bi", "Te"], "cell": [[11.297799, 0.0, 0.0], [4.02512, 21.178035, 0.0], [0.0, 0.0, 23.046006]], "positions": [[13.745007, 18.29151, 9.082284], [13.979185, 16.122796, 9.082284], [3.356292, 15.644256, 7.0], [5.505836, 16.122797, 7.0], [8.096107, 18.29151, 9.082284], [8.330286, 16.122796, 9.082284], [9.005191, 15.644256, 7.0], [11.154736, 16.122797, 7.0], [11.829642, 15.644256, 9.082284], [12.06382, 13.475542, 9.082284], [12.738726, 12.997002, 7.0], [3.590471, 13.475542, 7.0], [6.180743, 15.644256, 9.082284], [6.414921, 13.475542, 9.082284], [7.089826, 12.997002, 7.0], [9.239371, 13.475542, 7.0], [9.914277, 12.997001, 9.082284], [10.148455, 10.828288, 9.082284], [10.823361, 10.349747, 7.0], [12.972905, 10.828288, 7.0], [4.265378, 12.997001, 9.082284], [4.499556, 10.828288, 9.082284], [5.174462, 10.349747, 7.0], [7.324006, 10.828288, 7.0], [7.998912, 10.349747, 9.082284], [8.233091, 8.181033, 9.082284], [8.907996, 7.702493, 7.0], [11.057541, 8.181034, 7.0], [11.732447, 7.702493, 9.082284], [11.966625, 5.533779, 9.082284], [1.343732, 5.055239, 7.0], [3.493276, 5.533779, 7.0], [2.350013, 10.349747, 9.082284], [2.584191, 8.181033, 9.082284], [3.259097, 7.702493, 7.0], [5.408641, 8.181034, 7.0], [6.083548, 7.702493, 9.082284], [6.317726, 5.533779, 9.082284], [6.992631, 5.055239, 7.0], [9.142176, 5.533779, 7.0], [9.817082, 5.055238, 9.082284], [10.05126, 2.886524, 9.082284], [10.726166, 2.407984, 7.0], [1.577912, 2.886525, 7.0], [4.168183, 5.055238, 9.082284], [4.402361, 2.886524, 9.082284], [5.077267, 2.407984, 7.0], [7.226811, 2.886525, 7.0], [7.901717, 2.407984, 9.082284], [8.135896, 0.23927, 9.082284], [12.835921, 20.938765, 7.0], [10.960346, 0.23927, 7.0], [2.252818, 2.407984, 9.082284], [2.486996, 0.23927, 9.082284], [7.187021, 20.938765, 7.0], [5.311446, 0.23927, 7.0], [10.011472, 20.938765, 9.082284], [10.24565, 18.770051, 9.082284], [10.920556, 18.29151, 7.0], [13.0701, 18.770051, 7.0], [4.362573, 20.938765, 9.082284], [4.596751, 18.770051, 9.082284], [5.271657, 18.29151, 7.0], [7.421201, 18.770051, 7.0], [12.406719, 17.583051, 12.466284], [11.598644, 19.936166, 14.294879], [9.985545, 18.053674, 16.046006], [8.372445, 16.171182, 12.466284], [7.56437, 18.524297, 14.294879], [5.951271, 16.641805, 16.046006], [11.601696, 13.347444, 12.466284], [10.79362, 15.700559, 14.294879], [9.180521, 13.818067, 16.046006], [4.338171, 14.759313, 12.466284], [3.530096, 17.112428, 14.294879], [13.214795, 15.229936, 16.046006], [7.567421, 11.935575, 12.466284], [6.759346, 14.28869, 14.294879], [5.146247, 12.406198, 16.046006], [10.796672, 9.111837, 12.466284], [9.988596, 11.464952, 14.294879], [8.375497, 9.58246, 16.046006], [3.533147, 10.523706, 12.466284], [2.725072, 12.876821, 14.294879], [12.409771, 10.994329, 16.046006], [6.762397, 7.699968, 12.466284], [5.954322, 10.053083, 14.294879], [4.341223, 8.170591, 16.046006], [9.991648, 4.87623, 12.466284], [9.183572, 7.229345, 14.294879], [7.570473, 5.346853, 16.046006], [2.728123, 6.288099, 12.466284], [1.920048, 8.641214, 14.294879], [11.604747, 6.758722, 16.046006], [5.957374, 3.464361, 12.466284], [5.149298, 5.817476, 14.294879], [3.536199, 3.934984, 16.046006], [9.186624, 0.640623, 12.466284], [8.378548, 2.993738, 14.294879], [6.765449, 1.111246, 16.046006], [1.923099, 2.052492, 12.466284], [1.115024, 4.405607, 14.294879], [10.799723, 2.523115, 16.046006], [9.177469, 20.406789, 12.466284], [4.344274, 1.581869, 14.294879], [6.756295, 20.877412, 16.046006], [5.143195, 18.99492, 12.466284], [0.31, 0.17, 14.294879], [14.019819, 19.465543, 16.046006]]}, "relaxed": {"symbols": ["P", "P", "P", "P", "P", "P", "P", "P", "P", "P", "P", "P", "P", "P", "P", "P", "P", "P", "P", "P", "P", "P", "P", "P", "P", "P", "P", "P", "P", "P", "P", "P", "P", "P", "P", "P", "P", "P", "P", "P", "P", "P", "P", "P", "P", "P", "P", "P", "P", "P", "P", "P", "P", "P", "P", "P", "P", "P", "P", "P", "P", "P", "P", "P", "Br", "Bi", "Te", "Br", "Bi", "Te", "Br", "Bi", "Te", "Br", "Bi", "Te", "Br", "Bi", "Te", "Br", "Bi", "Te", "Br", "Bi", "Te", "Br", "Bi", "Te", "Br", "Bi", "Te", "Br", "Bi", "Te", "Br", "Bi", "Te", "Br", "Bi", "Te", "Br", "Bi", "Te", "Br", "Bi", "Te", "Br", "Bi", "Te"], "cell": [[11.297799, 0.0, 0.0], [4.02512, 21.178035, 0.0], [0.0, 0.0, 23.108393]], "positions": [[13.746856, 18.304045, 9.106769], [13.975822, 16.12029, 9.113102], [3.355733, 15.65162, 7.025001], [5.503942, 16.115279, 7.024261], [8.094525, 18.295356, 9.116569], [8.333019, 16.112831, 9.083666], [9.005551, 15.651872, 7.0], [11.1547, 16.116825, 7.024013], [11.827444, 15.645847, 9.113127], [12.069314, 13.464248, 9.093], [12.73813, 13.001913, 7.006369], [3.587339, 13.472118, 7.021817], [6.18319, 15.653432, 9.11215], [6.411733, 13.470941, 9.112647], [7.092276, 13.001198, 7.023719], [9.237765, 13.470799, 7.023499], [9.914273, 13.008348, 9.114185], [10.146367, 10.826261, 9.11051], [10.825383, 10.356664, 7.022828], [12.973592, 10.820561, 7.017479], [4.263379, 13.000957, 9.111433], [4.503634, 10.81991, 9.101331], [5.173725, 10.35713, 7.014009], [7.322088, 10.821468, 7.020152], [7.999376, 10.350861, 9.107442], [8.234449, 8.170057, 9.11195], [8.909457, 7.706702, 7.021361], [11.054946, 8.176959, 7.021208], [11.735395, 7.706831, 9.108806], [11.964511, 5.525385, 9.112367], [1.345174, 5.062357, 7.024269], [3.493278, 5.526591, 7.023255], [2.347695, 10.357988, 9.10594], [2.585333, 8.176481, 9.113153], [3.262741, 7.70626, 7.023172], [5.40966, 8.175923, 7.010018], [6.078708, 7.714046, 9.09855], [6.319748, 5.531611, 9.11303], [6.99336, 5.061962, 7.024043], [9.143141, 5.525418, 7.002774], [9.813499, 5.065796, 9.087152], [10.053663, 2.882036, 9.115549], [10.727436, 2.412745, 7.025378], [1.577146, 2.881504, 7.004887], [4.172124, 5.057129, 9.110222], [4.399921, 2.874557, 9.108136], [5.080836, 2.412271, 7.021054], [7.226211, 2.882178, 7.025933], [7.903969, 2.412109, 9.114402], [8.133825, 0.228856, 9.094346], [12.839168, 20.94595, 7.012267], [10.961645, 0.232882, 7.026495], [2.250221, 2.421202, 9.088762], [2.487377, 0.237036, 9.114496], [7.185536, 20.945776, 7.025474], [5.308558, 0.231495, 7.010272], [10.012455, 20.949747, 9.092894], [10.245036, 18.765752, 9.115797], [10.920242, 18.296779, 7.026251], [13.066285, 18.765459, 7.019892], [4.363498, 20.940976, 9.115068], [4.597884, 18.757326, 9.088466], [5.273117, 18.295917, 7.005189], [7.420088, 18.766341, 7.026599], [12.397754, 17.583668, 12.530855], [11.596943, 19.935707, 14.361937], [9.993083, 18.04997, 16.107559], [8.366313, 16.175692, 12.545254], [7.562265, 18.527341, 14.362999], [5.955825, 16.636401, 16.108005], [11.592046, 13.350461, 12.543736], [10.79263, 15.703264, 14.363285], [9.18614, 13.813303, 16.107502], [4.334395, 14.763824, 12.529561], [3.528924, 17.111407, 14.36161], [13.221669, 15.225528, 16.106887], [7.56453, 11.941281, 12.532044], [6.756978, 14.288465, 14.360773], [5.15223, 12.400902, 16.107312], [10.789799, 9.115747, 12.532586], [9.985164, 11.464524, 14.360319], [8.381871, 9.577268, 16.108214], [3.528919, 10.52659, 12.541002], [2.724927, 12.879128, 14.363387], [12.416412, 10.989922, 16.106437], [6.763971, 7.70257, 12.541744], [5.954206, 10.056643, 14.362864], [4.347278, 8.166089, 16.106078], [9.991743, 4.876429, 12.544081], [9.182088, 7.234078, 14.36255], [7.576113, 5.342638, 16.106797], [2.721492, 6.293767, 12.530872], [1.915922, 8.639547, 14.361021], [11.61245, 6.753531, 16.108393], [5.955398, 3.471864, 12.53008], [5.145538, 5.816169, 14.361569], [3.544414, 3.929719, 16.107079], [9.188883, 0.648681, 12.535108], [8.375434, 2.994007, 14.362375], [6.772213, 1.105605, 16.106369], [1.915622, 2.05026, 12.542883], [1.112534, 4.410056, 14.362552], [10.805585, 2.519295, 16.107771], [9.165541, 20.404132, 12.536166], [4.342061, 1.583918, 14.362328], [6.763453, 20.874065, 16.107931], [5.143004, 19.00174, 12.542211], [0.307026, 0.171768, 14.362635], [14.024693, 19.459753, 16.106761]]}}, "notes_on_the_results": {"warnings": ["Whatever its alignment is said to be, the junction has next to no gap, by HSE06's or r²SCAN's edges or at the k-points of the strained stack. Electrons can then cross between the sheets, which the stack's coarse k-mesh counts badly, so the dipole, the barriers and the type of alignment are unreliable."]}, "run_times": ["HSE06 bands of a free sheet in our DFT code, on 12×12 k-points (3 atoms): 24 s on 16 vCPUs (Intel Xeon).", "HSE06 bands of a free sheet with spin–orbit coupling in our DFT code, on 12×12 k-points (3 atoms): 322 s on 16 vCPUs (AMD EPYC).", "r²SCAN bands of a free sheet with spin–orbit coupling in our DFT code, on 24×24 k-points (3 atoms): 55 s on 16 vCPUs (Intel Xeon).", "single point in r²SCAN+rVV10, in our DFT code, 3 runs (45 to 109 atoms): 18 to 45 s each on 16 vCPUs (AMD EPYC, Intel Xeon)."]}